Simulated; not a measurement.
{"formula": "Sr5Tl3", "space_group": "I4/mcm", "property": "a calculation that gave no result", "of": {"calculation": "a calculation of field gradients", "settings": {"element": "Sr", "spin_orbit": false}}, "method": {"name": "a calculation of field gradients, for the crystal as relaxed in r²SCAN", "program": "dft"}, "notes": ["The remaining notes are on the crystal's structure and ground state.", "r²SCAN can give a metal moments that are too large, or that the real one lacks, and can choose the wrong order."], "caution": "The crystal's structure or ground state is in some doubt; see the notes after the results.", "structure": {"cell": {"a": 8.864, "c": 16.023}, "sites": [["Sr", "4c", 0, 0, 0], ["Sr", "16l", 0.1726, 0.6726, 0.1441], ["Tl", "4a", 0, 0, 0.25], ["Tl", "8h", 0.3782, 0.8782, 0]], "relaxed_in": "r²SCAN", "starting_structure": "a calculated one from the Materials Project"}, "ground_state": {"method": "r²SCAN", "program": "dft", "energy_above_hull_meV_per_atom": 17, "magnetic_order": "antiferromagnetic"}, "notes_on_the_results": {"notes": ["The electrons settled in another state when they were calculated again.", "The remaining notes are on the crystal's structure and ground state.", "In its magnetic order, a distortion strains the crystal by up to 0.5% and shifts atoms by up to 0.02 Å, which is averaged out in the structure that is given.", "Spin–orbit coupling takes the ground state's density of states at the Fermi level from 0.61 to 0.85 per eV per atom. So large a change may come from a sharp peak, and is then unreliable.", "Spin–orbit coupling takes the ground state's largest spin moment from 0.19 to 0.10 μB."]}, "run_times": {"this_calculation": ["r²SCAN single point with electric field gradients, 2 runs (32 atoms, 90 k-points, spin-polarised): 33 min to 1.7 h each on 32 vCPUs."]}}